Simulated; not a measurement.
{"formula": "PtCuZn4", "space_group": "C2/m", "property": "plasma frequency and Fermi velocity", "method": {"name": "r²SCAN", "program": "The DFT code and BoltzTraP2 26.3.1", "known_error": "In our tests on 28 metals, its plasma frequencies missed the measured ones by 13% in the median and were mostly too high, most of all in the magnets Fe and FeSn, at 1.7 and 2.6 times the measured."}, "notes": ["BoltzTraP2 interpolated the bands from 1842 irreducible k-points. The sums over the Fermi surface are at 300 K, without spin–orbit coupling. The plasma frequency is Drude's, unscreened. All electrons are taken to have one mean free path λ, which isn't calculated. Correlations that make electrons heavier are left out."], "values": {"plasma_frequency_eV": 7.72, "rms_fermi_velocity_1e5_m_per_s": 10.5, "resistivity_times_mean_free_path_1e-16_ohm_m2": 8.94, "lowest_plasma_frequency_eV": 7.33, "highest_plasma_frequency_eV": 7.98, "resistivity_times_mean_free_path_along_best_axis_1e-16_ohm_m2": 8.42, "resistivity_times_mean_free_path_along_worst_axis_1e-16_ohm_m2": 9.45}, "structure": {"cell": {"a": 8.578, "b": 3.649, "c": 5.483, "beta": 108.67}, "sites": [["Pt", "2a", 0, 0, 0], ["Cu", "2c", 0, 0, 0.5], ["Zn", "4i", 0.335, 0, 0.1726], ["Zn", "4i", 0.337, 0, 0.6629]], "relaxed_in": "r²SCAN", "starting_structure": "a calculated one from the Alexandria database"}, "ground_state": {"method": "r²SCAN", "program": "dft", "energy_above_hull_meV_per_atom": 54, "magnetic_order": "none"}, "notes_on_the_results": {"notes": ["The plasma frequency is 7.98 eV at 20° from the normal to the ab plane, 7.84 along b and 7.33 at 6° from [10−1], with a root mean square of 7.72. On their own k-mesh, these sums have 0.28 states per eV and atom at the Fermi level.", "The resistivity times λ is 8.42 × 10⁻¹⁶ Ω m² normal to the ab plane, 9.00 along b and 9.45 along a, with a harmonic mean of 8.94."]}, "run_times": {"this_property": ["r²SCAN single point with band energies (6 atoms, 525 k-points, bands at 262 k-points): 22 s on 4 vCPUs (AMD EPYC).", "r²SCAN single point with band energies, 4 runs (6 atoms, 525 k-points): from 6 s (bands at 320 k-points) to 14 s (bands at 1,842 k-points) on 16 vCPUs, summing to 37 s.", "BoltzTraP2, band interpolation and Boltzmann transport, 3 runs (6 atoms, 4 bands): from 9 s (262 irreducible k-points) to 20 s (1,842 irreducible k-points) on 4 vCPUs (Intel Xeon), summing to 39 s.", "Together these used 14 vCPU-minutes."]}}